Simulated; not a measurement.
{"formula": "AlSb", "space_group": "F-43m", "property": "the elastic constants, and the bulk, shear and Young's moduli, in a hybrid", "method": {"name": "small strains in a hybrid, starting from the crystal as relaxed in B3LYP", "program": "dft", "run_in": "B3LYP", "as_run": ["The DFT code strained the relaxed crystal in B3LYP. Its stresses are corrected for a coarse k-mesh by runs of r²SCAN."], "in_general": "The crystal is strained slightly along each independent direction, in the hybrid that relaxed it and its own magnetic order. Each cell's atoms are relaxed on a coarse k-mesh, and r²SCAN's change of stress on a fine one corrects for that, except in a magnetic or correlated insulator, or where a strain nearly closes r²SCAN's gap. The moduli are Hill's means at 0 K. The DFT code relaxes the crystal and each strained cell's atoms, and gives the stresses. Our own scripts combine them and fit the constants."}, "notes": ["The DFT code strained the relaxed crystal in B3LYP. Its stresses are corrected for a coarse k-mesh by runs of r²SCAN."], "values": {"bulk_modulus_in_GPa": 50, "shear_modulus_in_GPa": 34, "Young's_modulus_in_GPa": 82}, "structure": {"cell": {"a": 6.243}, "sites": [["Al", "4a", 0, 0, 0], ["Sb", "4c", 0.25, 0.25, 0.25]], "relaxed_in": "B3LYP", "starting_structure": "a measured one from the Crystallography Open Database"}, "notes_on_the_results": {"notes": ["Elastic constants in GPa (atoms relaxed under strains of about 1%): C₁₁ = 82.0, C₁₂ = 33.8, C₄₄ = 41.9.", "A polycrystal, by Hill's mean: bulk modulus 49.9 GPa, shear modulus 33.5 GPa, Young's modulus 82.2 GPa, Poisson's ratio 0.23.", "Held at the hybrid's lattice and not its own, and with its atoms relaxed, r²SCAN gives a bulk modulus of 48.4 GPa and a shear modulus of 32.0 GPa."]}, "run_times": {"this_calculation": ["r²SCAN relaxation in a fixed cell for the elastic constants, 3 runs (2 atoms, 7×7×7 k-mesh): from 4 s (1 step) to 17 s (3 steps) on 4 vCPUs (AMD EPYC), summing to 38 s.", "B3LYP relaxation in a fixed cell for the elastic constants, 2 runs (2 atoms, 5×5×5 k-mesh, 3 steps): 15 to 33 s each on 16 vCPUs (AMD EPYC).", "r²SCAN single point for the elastic constants, 4 runs (2 atoms): from 2 s (5×5×5 k-mesh) to 4 s (7×7×7 k-mesh) on 4 vCPUs (AMD EPYC), summing to 11 s.", "Together these used 16 vCPU-minutes."]}}